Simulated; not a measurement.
{"formula": "ZrGeO4", "space_group": "I4_1/a", "property": "relaxed structure and ground state", "method": {"name": "SCAN", "program": "VASP 6.6.1", "in_general": "The crystal is relaxed with density functional theory in VASP, a plane-wave PAW code, using SCAN, a meta-GGA functional, with spin. DFT starts from a learned potential's guess (PET-MAD or PET-OMat) where that lies near the starting structure, and from the starting structure too where the guess goes far. A few collinear magnetic orders are tried wherever a moment survives, and the relaxation keeps the starting symmetry unless such an order lowers it. All this is at 0 K, for perfectly ordered crystals, without zero-point energy, spin–orbit coupling, a Hubbard U or long-range dispersion forces. VASP gives the energies, forces and stresses, and our own optimiser moves the atoms and the cell, with the stress corrected for the finite cutoff."}, "structure": {"origin_choice": 2, "cell": {"a": 4.874, "c": 10.588}, "sites": [["Zr", "4a", 0, 0.25, 0.125], ["Ge", "4b", 0, 0.25, 0.625], ["O", "16f", 0.1723, 0.0167, 0.2932]], "relaxed_in": "SCAN", "starting_structure": "a measured one from the Crystallography Open Database", "before_relaxation": {"space_group": "I4_1/a", "origin_choice": 2, "cell": {"a": 4.866, "c": 10.55}, "sites": [["Zr", "4a", 0, 0.25, 0.125], ["Ge", "4b", 0, 0.25, 0.625], ["O", "16f", 0.1726, 0.0164, 0.2928]]}}, "values": {"volume_Å3_per_atom": 10.48, "density_g_per_cm3": 6.02, "formation_energy_eV_per_atom": -2.815, "band_gap_eV": 4.5, "least_direct_gap_eV": 4.63, "magnetic_order": "none"}, "measured": ["Measured at an unlisted temperature: a = 4.866 Å and c = 10.550 Å (Ennaciri et al., Materials Research Bulletin 19, 793, 1984; COD 1542115). The relaxed volume is 0.7% larger. In the measured cell, the relaxed fractional coordinates put every atom within 0.01 Å of its measured place."], "notes_on_the_results": {"notes": ["Relaxed ZrGeO₄: space group I4_1/a, 12 atoms in the primitive cell, 10.48 Å³ per atom, 6.02 g/cm³", "Neighbours: Zr has 8 O (4 at 2.14 and 4 at 2.27 Å) [ZrO₈ triangular dodecahedron]. Ge has 4 O at 1.77 Å [GeO₄ tetrahedron, angles 104 to 122°]. O has 1 Ge at 1.77 Å and 2 Zr at 2.14 and 2.27 Å. The shortest Zr–Ge distance is 3.45 Å, Zr–Zr 3.60 Å and Ge–Ge 3.60 Å.", "Formation energy: −2.815 eV per atom, from ω-Zr (space group P6/mmm; SCAN puts this form 15 meV per atom lower than hcp Zr), Ge (space group Fd-3m) and O₂ molecules.", "Magnetism: no moments survive from a start with parallel spins.", "Band gap (SCAN): 4.50 eV, indirect, from Γ to a point near k = (0.57, 0.15, 0.04). The least direct gap is 4.63 eV, at a point near k = (0.58, 0.11, 0.06). Here k is in the reciprocal axes of the conventional cell."]}, "run_times": {"this_calculation": ["VASP, SCAN single point, 2 runs (12 atoms): 3.1 min (144 k-points) and 20 min (36 k-points, spin-polarised, light settings) on 4 vCPUs (AMD EPYC).", "The learned potential PET-OMat, finite-difference Hessian to precondition DFT's relaxation (12 atoms): 8 s on 4 vCPUs (AMD EPYC).", "VASP, SCAN relaxation (12 atoms, 36 k-points, 3 steps): 2.5 min on 16 vCPUs (AMD EPYC).", "VASP, SCAN single point with band energies (12 atoms, 75 k-points, bands at 130 k-points): 4.8 min on 16 vCPUs (Intel Xeon).", "Together these used 3.5 vCPU-hours."]}}